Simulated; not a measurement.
{"formula": "CsPuSiS4", "space_group": "P-1", "property": "effective masses", "method": {"name": "r²SCAN+rVV10 without spin–orbit coupling or phonons, as the bare bands' conductivity masses, averaged over each edge's carriers at 300 K", "program": "The DFT code and BoltzTraP2 26.3.1"}, "notes": ["A carrier's mass is the harmonic mean over directions.", "The distance to the next band is the least at one k-point, among the states within 0.1 eV of the edge.", "A density-of-states mass is that of one band with both spins which would hold as many carriers.", "The moments are held in their order, which a real crystal may have lost at 300 K. Another order, even of nearly the same energy, can halve or double a heavy mass.", "Values are capped at 50 mₑ. A heavier mass is only rough, and the interpolation's noise can make it far too light.", "In reality an actinide's 5f bands are much changed by spin–orbit coupling and by correlation, which are left out, so the figures for any edge that is made of them are only a rough guide.", "Coordinates of k are in the reciprocal axes of the conventional cell.", "The remaining notes are on the crystal's structure and ground state.", "A partly filled 5f shell has several states in r²SCAN, and a calculation can end in one that is up to 0.1 eV per atom above the lowest, with another gap and another ranking of the magnetic orders. An order of the 5f electrons can distort a crystal far more here than it really does: in our tests it strained a cubic one by 3.5%.", "r²SCAN puts the filled 5f levels of plutonium too high and the empty ones too low, so the real gap may be much wider than r²SCAN's.", "With spin–orbit coupling a gap in r²SCAN+rVV10 is usually too narrow, so it needn't be nearer the real one than the gap without.", "r²SCAN+rVV10 can choose the wrong magnetic order, or give one to a crystal that really has none."], "caution": "Some of these results are doubtful; see the notes after them.", "structure": {"cell": {"a": 6.428, "b": 6.71, "c": 9.349, "alpha": 89.77, "beta": 70.76, "gamma": 84.72}, "sites": [["Cs", "2i", 0.2249, 0.2501, 0.0631], ["Pu", "2i", 0.2694, 0.2873, 0.5438], ["Si", "2i", 0.2912, 0.7468, 0.329], ["S", "2i", 0.0912, 0.7633, 0.1905], ["S", "2i", 0.0943, 0.7249, 0.5606], ["S", "2i", 0.4752, 0.5115, 0.7187], ["S", "2i", 0.4915, 0.9874, 0.3064]], "relaxed_in": "r²SCAN+rVV10", "starting_structure": "a calculated one from the Alexandria database"}, "values": {"electron_mass_mₑ": 9.4, "electron_masses_by_direction_mₑ": {"at 5° from [1−10]": 3.3, "at 2° from [110]": "over 50", "normal to the ab plane": "over 50"}, "electron_density_of_states_mass_mₑ": 9.0, "effective_density_of_conduction_states_at_300_K_per_cm3": 6.8e+20, "conduction_bottom_at": "Γ", "distance_to_the_next_conduction_band_of_its_spin_eV": 0.02, "distance_to_the_conduction_bottom_of_the_other_spin_eV": 1.6, "hole_mass_mₑ": 31, "hole_masses_by_direction_mₑ": {"at 5° from the normal to the ac plane": 15, "at 5° from a": 35, "normal to the ab plane": "over 50"}, "hole_density_of_states_mass_mₑ": 13, "effective_density_of_valence_states_at_300_K_per_cm3": 1.2e+21, "valence_top_at": "zone-boundary point k = (0.5, 0, 0)", "distance_to_the_next_valence_band_of_its_spin_eV": 0.0, "distance_to_the_valence_top_of_the_other_spin_eV": 1.13}, "ground_state": {"method": "r²SCAN+rVV10", "program": "dft", "energy_above_hull_meV_per_atom": 0, "magnetic_order": "ferromagnetic", "kind_of_order_is_decided_in_this_method": false}, "notes_on_the_results": {"notes": ["Electrons, whose edge lies at Γ: 3.34 mₑ at 5° from [1−10], 50 at 2° from [110] and 3100 normal to the ab plane, with a harmonic mean of 9.37. Their density-of-states mass, that of one band with both spins which would hold as many carriers as all their valleys do, is 9.05 mₑ. At the edge's own wavevector, the next band of its spin lies 0.24 eV higher. Among the states within 0.1 eV of the edge, that vertical distance falls to about 0.02 eV. The other spin's edge lies about 1.60 eV higher.", "The valence band comes within 0.02 eV of its top at Γ too.", "Holes, whose edge lies at the zone-boundary point k = (0.5, 0, 0): 15.2 mₑ at 5° from the normal to the ac plane, 35.3 at 5° from a and 760 normal to the ab plane, with a harmonic mean of 31.4. Their band comes within 0.02 eV of that edge at Γ, where the gap counts as direct. Their density-of-states mass, that of one band with both spins which would hold as many carriers as all their valleys do, is 13.0 mₑ. At the edge's own wavevector, the next band of its spin lies 0.10 eV lower. Among the states within 0.1 eV of the edge, that vertical distance falls to zero. The other spin's edge lies about 1.13 eV lower.", "The gap of these bands, 0.83 eV, is well under HSE06's, 2.92, so their edges may be other states than the real ones, or have other shapes.", "The remaining notes are on the crystal's structure and ground state.", "The crystal's relaxation began in space group P2_1/m with 14 atoms in the primitive cell, and didn't keep that symmetry.", "The ground state's moments on plutonium are the spins alone, without the orbital moments that spin–orbit coupling brings. The real moments on plutonium, and their order, may be quite different, or they may vanish.", "The magnetic order is undecided, since an order that lay near or below parallel spins in rougher runs has no final run on this structure."], "on_the_method": {"known_error": "We have no test on magnets or on bands as narrow as its electrons' and holes', whose masses depend strongly on the functional, and whose real carriers often hop as small polarons."}}, "run_times": {"this_property": ["r²SCAN+rVV10 single point with band energies, 5 runs (14 atoms, 120 k-points, spin-polarised): from 87 s (bands at 7 k-points) to 4.2 min (bands at 320 k-points) on 16 vCPUs (Intel Xeon), summing to 15 min.", "BoltzTraP2, band interpolation and Boltzmann transport (14 atoms, 10 bands, 344 irreducible k-points): 5 s on 4 vCPUs (AMD EPYC).", "Together these used 4.0 vCPU-hours."]}}